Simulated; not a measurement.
{"formula": "Cs2SrPaSe4", "space_group": "P2/m", "property": "orbital make-up of the electronic states", "method": {"name": "r²SCAN+rVV10, with Löwdin's projections of the states", "program": "our DFT code", "known_error": "In our tests on 61 crystals, our DFT code and VASP agreed within 0.05 eV on a centre and 1 point on a share nine times in ten, but another choice of orbitals often changes a share by 10 to 60% of itself, and typically moves a centre by 0.1 eV, or by 0.3 for an early metal's d and 0.7 for a metal's p."}, "notes": ["Our DFT code projects the states on free atoms' orbitals, made orthogonal by Löwdin's method, and our own script averages over energy, so counts and shares are approximate.", "A shell's centre is the mean energy of the middle 80% of its filled states, over all its element's atoms, and its marks are the means around their 10% and 90% points. Its count includes its share of the bonds, so a formally empty shell has one too.", "Energies are from the valence-band top, and states are counted down to −12 eV, or −17 for Cs 5p, Pa 6d and Se 4p. A shell may have gaps between its marks, so its centre is a mean and needn't be a level. Weight in a distant band can pull a mark far out, and the centre too.", "In reality the 5f states of Pa are much changed by spin–orbit coupling and by correlation, which are left out, so their figures are only a rough guide.", "The shares of the highest filled and the lowest empty state are means over any states that are degenerate with them. Those within 0.3 eV can differ, since a flatter band nearby can outweigh that state.", "The rest of the states lies in shells that aren't named, such as most elements' outer s, or in no orbital, as between the atoms. Most metals' empty p shells aren't projected on, so their neighbours' counts and shares take in part of that weight.", "The empty d shell of Sr is projected on for the shares, and not for the counts.", "The empty d shell of Cs isn't projected on, so the other atoms' shares take in part of that weight.", "The d shells of Sr and Pa are wide enough to take in part of the neighbours' states, so their weight in the filled states can be too high.", "These states are calculated without spin–orbit coupling, which would split Cs 5p and Se 4p.", "The remaining notes are on the crystal's structure and ground state.", "Few compounds of Pa have been made, so a missing competing phase is likelier than usual.", "A partly filled 5f shell has several states in r²SCAN, and a calculation can end in one that is up to 0.1 eV per atom above the lowest, with another gap and another ranking of the magnetic orders.", "r²SCAN puts the filled 5f levels of protactinium too high and the empty ones too low, so the real gap may be much wider than r²SCAN's.", "With spin–orbit coupling a gap in r²SCAN+rVV10 is usually too narrow, so it needn't be nearer the real one than the gap without.", "r²SCAN+rVV10 can choose the wrong magnetic order, or give one to a crystal that really has none."], "caution": "The crystal's structure or ground state is in some doubt; see the notes after the results.", "structure": {"cell": {"a": 7.648, "b": 4.403, "c": 8.677, "beta": 106.9}, "sites": [["Cs", "1a", 0, 0, 0], ["Cs", "1e", 0.5, 0.5, 0], ["Sr", "1f", 0, 0.5, 0.5], ["Pa", "1g", 0.5, 0, 0.5], ["Se", "2m", 0.2553, 0, 0.6922], ["Se", "2n", 0.2886, 0.5, 0.3108]], "relaxed_in": "r²SCAN+rVV10", "starting_structure": "a calculated one from the Alexandria database"}, "values": {"filled_shells": {"Cs 5p": {"electrons_per_atom": 6.0, "centre_eV": -9.54, "lower_mark_eV": -10.0, "upper_mark_eV": -9.1}, "Pa 6d": {"electrons_per_atom": 2.4, "centre_eV": null, "lower_mark_eV": null, "upper_mark_eV": -2.6}, "Pa 5f": {"electrons_per_atom": 1.8, "centre_eV": -0.92, "lower_mark_eV": -2.6, "upper_mark_eV": 0.0}, "Se 4p": {"electrons_per_atom": 4.9, "centre_eV": -2.65, "lower_mark_eV": -3.7, "upper_mark_eV": -1.8}}, "shares_within_0.3_eV_of_the_valence_band_top_percent": {"Pa 5f": 99}, "shares_within_0.3_eV_of_the_conduction_band_bottom_percent": {"Pa 5f": 75, "Pa 6d": 10, "Se 4p": 4, "Sr 4d": 3, "the rest": 7}, "shares_of_the_highest_filled_state_percent": {"Pa 5f": 98, "Se 4p": 1, "the rest": 1}, "shares_of_the_lowest_empty_state_percent": {"Pa 6d": 55, "Sr 4d": 10, "Se 4p": 4, "the rest": 31}}, "ground_state": {"method": "r²SCAN+rVV10", "program": "our DFT code", "energy_above_hull_meV_per_atom": 0, "magnetic_order": "antiferromagnetic"}, "notes_on_the_results": {"notes": ["Part of Pa 6d lies far down, among the s bands, which pull its lower mark down to −12.9 eV, and can pull its centre too, which comes out at −4.47 eV, so neither is given as a value.", "The highest energy at which Cs 5p holds most of the states is −9.00 eV, and the next band begins 4.65 eV above that.", "The remaining notes are on the crystal's structure and ground state.", "The ground state's moments on protactinium are the spins alone, without the orbital moments that spin–orbit coupling brings. The real moments on protactinium, and their order, may be quite different, or they may vanish."]}, "run_times": {"this_property": ["Our DFT code, r²SCAN+rVV10 single point with density of states, 2 runs (16 atoms, 4×4×4 k-mesh, 392-point k-mesh for the density of states, spin-polarised): 1.7 to 4.4 min each on 16 vCPUs (Intel Xeon).", "Of these, the runs added for the analysis of the shells (methods run: r²SCAN+rVV10) used 27 vCPU-minutes.", "Of these, the runs added for the analysis of the band edges (methods run: r²SCAN+rVV10) used 70 vCPU-minutes.", "A calculation may also rest on runs that weren't added for it."]}}